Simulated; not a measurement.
{"series": "Core levels after adsorption of HNMe2 on bare Al₂O₃", "what_changes": "its form and face", "about": "These values are gathered from the members' own records, and the series may have further members that aren't given here. A pair of members is compared in the methods that have both. The methods disagree on it if two put it in opposite orders, each by more than any stated margin, and it's otherwise too close to tell if one is within that margin. Signs are counted likewise. A percentage is null where the mean size is within the margin. Agreement between methods doesn't show that they're right.", "quantities": [{"quantity": "N 1s binding energy from the clean face's vacuum level, in eV", "methods_and_checks": ["Plane-wave PAW DFT in VASP 6.6.1, as the difference of total energies with and without a core hole, corrected on a surface for the hole's periodic images. Each functional takes the same structure, which r²SCAN+rVV10 in our DFT code relaxed, mostly from a learned potential's proposal. Each element's binding energies are tied to one measured line, so the functionals' agreement on their size shows little, and it's their changes between members that test them. The runs have a frozen core, and on our test molecules r²SCAN's 2p shifts of Al, Si, P and S were on average 6 to 7% larger than all-electron PySCF's, by up to 0.6 eV, and some metals' were off by as large a share or more. A small shift whose initial- and final-state parts nearly cancel can be off by a larger one. A member with unlike atoms of an element gives the sort that its note names. Unless the quantity names an element, that atom can be of another element from one member to the next, as the one that binds comes first. Outside metals each face has its own zero, its vacuum level, so a change of binding energy between faces includes that of their potentials, and spectra wouldn't show it as it stands. Members can differ in their site and coverage, and their own records have the known errors."], "members": [{"member": "bare α-Al₂O₃(0001)", "note": "1s of N in HNMe2, bonded to H and 2 C, and to Al of the surface", "r²SCAN": 406.33, "HSE06": 406.39, "PBEsol": 406.41}, {"member": "bare amorphous Al₂O₃", "note": "1s of N in HNMe2, bonded to H and 2 C, and to Al of the surface", "r²SCAN": 406.83, "HSE06": 406.89, "PBEsol": 406.86}], "agreement": {"margin": 0.1, "all methods": {"on_each_member's_sign": {"agree": 2, "disagree": 0}, "on_each_pair's_order": {"agree": 1, "disagree": 0}}, "HSE06 against r²SCAN": {"on_each_member's_sign": {"agree": 2, "disagree": 0}, "on_each_pair's_order": {"agree": 1, "disagree": 0}, "mean_difference": 0.06, "mean_absolute_difference_as_percent_of_the_mean_size": 0.0, "mean_absolute_difference_in_changes_between_members_as_percent_of_their_mean_size": 0.0}, "PBEsol against r²SCAN": {"on_each_member's_sign": {"agree": 2, "disagree": 0}, "on_each_pair's_order": {"agree": 1, "disagree": 0}, "mean_difference": 0.055, "mean_absolute_difference_as_percent_of_the_mean_size": 0.0, "mean_absolute_difference_in_changes_between_members_as_percent_of_their_mean_size": 10.0}}}, {"quantity": "shift from free HNMe2's N bonded to H and 2 C, in eV", "methods_and_checks": ["Plane-wave PAW DFT in VASP 6.6.1, as the difference of total energies with and without a core hole, corrected on a surface for the hole's periodic images. Each functional takes the same structure, which r²SCAN+rVV10 in our DFT code relaxed, mostly from a learned potential's proposal. Each element's binding energies are tied to one measured line, so the functionals' agreement on their size shows little, and it's their changes between members that test them. The runs have a frozen core, and on our test molecules r²SCAN's 2p shifts of Al, Si, P and S were on average 6 to 7% larger than all-electron PySCF's, by up to 0.6 eV, and some metals' were off by as large a share or more. A small shift whose initial- and final-state parts nearly cancel can be off by a larger one. A member with unlike atoms of an element gives the sort that its note names. Unless the quantity names an element, that atom can be of another element from one member to the next, as the one that binds comes first. Outside metals each face has its own zero, its vacuum level, so a change of binding energy between faces includes that of their potentials, and spectra wouldn't show it as it stands. Members can differ in their site and coverage, and their own records have the known errors."], "members": [{"member": "bare α-Al₂O₃(0001)", "note": "1s of N in HNMe2, bonded to H and 2 C, and to Al of the surface; counted from free HNMe2's N bonded to H and 2 C", "r²SCAN": 1.47, "HSE06": 1.51, "PBEsol": 1.44}, {"member": "bare amorphous Al₂O₃", "note": "1s of N in HNMe2, bonded to H and 2 C, and to Al of the surface; counted from free HNMe2's N bonded to H and 2 C", "r²SCAN": 1.97, "HSE06": 2.01, "PBEsol": 1.89}], "agreement": {"margin": 0.1, "all methods": {"on_each_member's_sign": {"agree": 2, "disagree": 0}, "on_each_pair's_order": {"agree": 1, "disagree": 0}}, "HSE06 against r²SCAN": {"on_each_member's_sign": {"agree": 2, "disagree": 0}, "on_each_pair's_order": {"agree": 1, "disagree": 0}, "mean_difference": 0.04, "mean_absolute_difference_as_percent_of_the_mean_size": 2.3, "mean_absolute_difference_in_changes_between_members_as_percent_of_their_mean_size": 0.0}, "PBEsol against r²SCAN": {"on_each_member's_sign": {"agree": 2, "disagree": 0}, "on_each_pair's_order": {"agree": 1, "disagree": 0}, "mean_difference": -0.055, "mean_absolute_difference_as_percent_of_the_mean_size": 3.2, "mean_absolute_difference_in_changes_between_members_as_percent_of_their_mean_size": 10.0}}}, {"quantity": "C 1s binding energy from the clean face's vacuum level, in eV", "methods_and_checks": ["Plane-wave PAW DFT in VASP 6.6.1, as the difference of total energies with and without a core hole, corrected on a surface for the hole's periodic images. Each functional takes the same structure, which r²SCAN+rVV10 in our DFT code relaxed, mostly from a learned potential's proposal. Each element's binding energies are tied to one measured line, so the functionals' agreement on their size shows little, and it's their changes between members that test them. The runs have a frozen core, and on our test molecules r²SCAN's 2p shifts of Al, Si, P and S were on average 6 to 7% larger than all-electron PySCF's, by up to 0.6 eV, and some metals' were off by as large a share or more. A small shift whose initial- and final-state parts nearly cancel can be off by a larger one. A member with unlike atoms of an element gives the sort that its note names. Unless the quantity names an element, that atom can be of another element from one member to the next, as the one that binds comes first. Outside metals each face has its own zero, its vacuum level, so a change of binding energy between faces includes that of their potentials, and spectra wouldn't show it as it stands. Members can differ in their site and coverage, and their own records have the known errors."], "members": [{"member": "bare α-Al₂O₃(0001)", "note": "1s of C in HNMe2, bonded to 3 H and N", "r²SCAN": 291.72, "HSE06": 291.75, "PBEsol": 291.67}, {"member": "bare amorphous Al₂O₃", "note": "1s of C in HNMe2, bonded to 3 H and N", "r²SCAN": 292.3, "HSE06": 292.35, "PBEsol": 292.2}], "agreement": {"margin": 0.1, "all methods": {"on_each_member's_sign": {"agree": 2, "disagree": 0}, "on_each_pair's_order": {"agree": 1, "disagree": 0}}, "HSE06 against r²SCAN": {"on_each_member's_sign": {"agree": 2, "disagree": 0}, "on_each_pair's_order": {"agree": 1, "disagree": 0}, "mean_difference": 0.04, "mean_absolute_difference_as_percent_of_the_mean_size": 0.0, "mean_absolute_difference_in_changes_between_members_as_percent_of_their_mean_size": 3.4}, "PBEsol against r²SCAN": {"on_each_member's_sign": {"agree": 2, "disagree": 0}, "on_each_pair's_order": {"agree": 1, "disagree": 0}, "mean_difference": -0.075, "mean_absolute_difference_as_percent_of_the_mean_size": 0.0, "mean_absolute_difference_in_changes_between_members_as_percent_of_their_mean_size": 8.6}}}, {"quantity": "shift from free HNMe2's C bonded to 3 H and N, in eV", "methods_and_checks": ["Plane-wave PAW DFT in VASP 6.6.1, as the difference of total energies with and without a core hole, corrected on a surface for the hole's periodic images. Each functional takes the same structure, which r²SCAN+rVV10 in our DFT code relaxed, mostly from a learned potential's proposal. Each element's binding energies are tied to one measured line, so the functionals' agreement on their size shows little, and it's their changes between members that test them. The runs have a frozen core, and on our test molecules r²SCAN's 2p shifts of Al, Si, P and S were on average 6 to 7% larger than all-electron PySCF's, by up to 0.6 eV, and some metals' were off by as large a share or more. A small shift whose initial- and final-state parts nearly cancel can be off by a larger one. A member with unlike atoms of an element gives the sort that its note names. Unless the quantity names an element, that atom can be of another element from one member to the next, as the one that binds comes first. Outside metals each face has its own zero, its vacuum level, so a change of binding energy between faces includes that of their potentials, and spectra wouldn't show it as it stands. Members can differ in their site and coverage, and their own records have the known errors."], "members": [{"member": "bare α-Al₂O₃(0001)", "note": "1s of C in HNMe2, bonded to 3 H and N; counted from free HNMe2's C bonded to 3 H and N", "r²SCAN": 0.32, "HSE06": 0.33, "PBEsol": 0.26}, {"member": "bare amorphous Al₂O₃", "note": "1s of C in HNMe2, bonded to 3 H and N; counted from free HNMe2's C bonded to 3 H and N", "r²SCAN": 0.89, "HSE06": 0.93, "PBEsol": 0.79}], "agreement": {"margin": 0.1, "all methods": {"on_each_member's_sign": {"agree": 2, "disagree": 0}, "on_each_pair's_order": {"agree": 1, "disagree": 0}}, "HSE06 against r²SCAN": {"on_each_member's_sign": {"agree": 2, "disagree": 0}, "on_each_pair's_order": {"agree": 1, "disagree": 0}, "mean_difference": 0.025, "mean_absolute_difference_as_percent_of_the_mean_size": 4.1, "mean_absolute_difference_in_changes_between_members_as_percent_of_their_mean_size": 5.3}, "PBEsol against r²SCAN": {"on_each_member's_sign": {"agree": 2, "disagree": 0}, "on_each_pair's_order": {"agree": 1, "disagree": 0}, "mean_difference": -0.08, "mean_absolute_difference_as_percent_of_the_mean_size": 13.2, "mean_absolute_difference_in_changes_between_members_as_percent_of_their_mean_size": 7.0}}}, {"quantity": "shift from the substrate's own line, of a surface atom that the species has changed, in eV", "methods_and_checks": ["Plane-wave PAW DFT in VASP 6.6.1, as the difference of total energies with and without a core hole, corrected on a surface for the hole's periodic images. Each functional takes the same structure, which r²SCAN+rVV10 in our DFT code relaxed, mostly from a learned potential's proposal. Each element's binding energies are tied to one measured line, so the functionals' agreement on their size shows little, and it's their changes between members that test them. The runs have a frozen core, and on our test molecules r²SCAN's 2p shifts of Al, Si, P and S were on average 6 to 7% larger than all-electron PySCF's, by up to 0.6 eV, and some metals' were off by as large a share or more. A small shift whose initial- and final-state parts nearly cancel can be off by a larger one. A member with unlike atoms of an element gives the sort that its note names. Unless the quantity names an element, that atom can be of another element from one member to the next, as the one that binds comes first. Outside metals each face has its own zero, its vacuum level, so a change of binding energy between faces includes that of their potentials, and spectra wouldn't show it as it stands. Members can differ in their site and coverage, and their own records have the known errors."], "members": [{"member": "bare α-Al₂O₃(0001)", "note": "2p3/2 of surface Al bonded to 3 O, and to N of the species", "r²SCAN": -0.51, "HSE06": -0.45, "PBEsol": -0.38}, {"member": "bare amorphous Al₂O₃", "note": "2p3/2 of surface Al bonded to 3 O, and to N of the species", "r²SCAN": -0.87, "HSE06": -0.86, "PBEsol": -0.77}], "agreement": {"margin": 0.1, "all methods": {"on_each_member's_sign": {"agree": 2, "disagree": 0}, "on_each_pair's_order": {"agree": 1, "disagree": 0}}, "HSE06 against r²SCAN": {"on_each_member's_sign": {"agree": 2, "disagree": 0}, "on_each_pair's_order": {"agree": 1, "disagree": 0}, "mean_difference": 0.035, "mean_absolute_difference_as_percent_of_the_mean_size": 5.1, "mean_absolute_difference_in_changes_between_members_as_percent_of_their_mean_size": 13.9}, "PBEsol against r²SCAN": {"on_each_member's_sign": {"agree": 2, "disagree": 0}, "on_each_pair's_order": {"agree": 1, "disagree": 0}, "mean_difference": 0.115, "mean_absolute_difference_as_percent_of_the_mean_size": 16.7, "mean_absolute_difference_in_changes_between_members_as_percent_of_their_mean_size": 8.3}}}]}